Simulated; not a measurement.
{"formula": "CsLaCuCl6", "space_group": "C2", "property": "effective masses", "method": {"name": "r²SCAN+rVV10 without spin–orbit coupling or phonons, as the bare bands' conductivity masses, averaged over each edge's carriers at 300 K", "program": "The DFT code and BoltzTraP2 26.3.1"}, "notes": ["A carrier's mass is the harmonic mean over directions.", "The distance to the next band is the least at one k-point, among the states within 0.1 eV of the edge.", "The masses are averaged over magnetic domains.", "The moments are held in their order, which a real crystal may have lost at 300 K. Another order, even of nearly the same energy, can halve or double a heavy mass.", "Values are capped at 50 mₑ. A heavier mass is only rough, and the interpolation's noise can make it far too light.", "The remaining notes are on the crystal's structure and ground state.", "Without a U, the gap in r²SCAN+rVV10 of a compound with moments on an open d shell can be several times too narrow.", "r²SCAN+rVV10 can choose the wrong magnetic order, or give one to a crystal that really has none."], "caution": "Some of these results are doubtful; see the notes after them.", "structure": {"cell": {"a": 7.122, "b": 10.483, "c": 7.99, "beta": 98.57}, "sites": [["Cs", "2a", 0, 0, 0], ["La", "2b", 0, 0.6495, 0.5], ["Cu", "2b", 0, 0.2708, 0.5], ["Cl", "4c", 0.1664, 0.4228, 0.6625], ["Cl", "4c", 0.1744, 0.1181, 0.6581], ["Cl", "4c", 0.2246, 0.7653, 0.76]], "relaxed_in": "r²SCAN+rVV10", "starting_structure": "a calculated one from the Alexandria database"}, "values": {"electron_mass_mₑ": "over 50", "electron_masses_by_direction_mₑ": {"along c": "over 50", "along b": "over 50", "normal to the bc plane": "over 50"}, "electron_density_of_states_mass_mₑ": 19, "effective_density_of_conduction_states_at_300_K_per_cm3": 2.1e+21, "distance_to_the_next_conduction_band_of_its_spin_eV": 2.97, "hole_mass_mₑ": "over 50", "hole_masses_by_direction_mₑ": {"at 19° from the normal to the ab plane": "over 50", "along b": "over 50", "at 19° from a": "over 50"}, "hole_density_of_states_mass_mₑ": 17, "effective_density_of_valence_states_at_300_K_per_cm3": 1.7e+21, "distance_to_the_next_valence_band_of_its_spin_eV": 0.21}, "ground_state": {"method": "r²SCAN+rVV10", "program": "dft", "energy_above_hull_meV_per_atom": 109, "magnetic_order": "antiferromagnetic", "kind_of_order_is_decided_in_this_method": false}, "notes_on_the_results": {"notes": ["Electrons: 170 mₑ along c, 250 along b and 530 normal to the bc plane, with a harmonic mean of 250. Their density-of-states mass, with all bands and valleys, is 19.3 mₑ. At the edge's own wavevector, the next band of its spin lies 3.01 eV higher. Among the states within 0.1 eV of the edge, that vertical distance falls to about 2.97 eV.", "Holes: 63 mₑ at 19° from the normal to the ab plane, 65 along b and 210 at 19° from a, with a harmonic mean of 83. Their density-of-states mass, with all bands and valleys, is 16.7 mₑ. At the edge's own wavevector, the next band of its spin lies 0.26 eV lower. Among the states within 0.1 eV of the edge, that vertical distance falls to about 0.21 eV.", "The gap of these bands, 1.39 eV, is well under HSE06's, 3.07, but HSE06 can overstate the gaps of such compounds, so either may be the nearer.", "The magnetic cell is twice as large as the crystal's primitive cell. That folds the bands, so the next band can be the same one, brought from another wavevector.", "The remaining notes are on the crystal's structure and ground state.", "The crystal's relaxation moved far from the starting structure.", "The magnetic order is undecided, since the lowest states are too close to rank with confidence.", "The gap depends on the order: in r²SCAN+rVV10 and on the same k-points, another state, with a net moment of 1.0 μB per formula unit, has a gap that is 0.12 eV narrower."], "on_the_method": {"known_error": "We have no test on magnets or on bands as narrow as its electrons' and holes', whose masses depend strongly on the functional, and whose real carriers often hop as small polarons."}}, "run_times": {"this_property": ["r²SCAN+rVV10 single point with band energies, 5 runs (18 atoms, 72 k-points, spin-polarised): from 41 s (bands at 40 k-points) to 3.1 min (bands at 320 k-points) on 16 vCPUs (Intel Xeon), summing to 9.2 min.", "BoltzTraP2, band interpolation and Boltzmann transport (18 atoms, 8 bands, 55 irreducible k-points): 3 s on 4 vCPUs (Intel Xeon).", "Together these used 2.4 vCPU-hours."]}}